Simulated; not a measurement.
{"title": "Selective deposition: AlMe₂(OiPr) [isopropoxodimethylaluminium] on a layer of the inhibitor aniline on amorphous Al₂O₃ with 7.2 OH per nm²", "layer": {"each_molecule_binds_by": "aniline + OH* → C₆H₆N* + H₂O", "molecules_in_the_full_cell": 5, "molecules_per_nm2": 4.5, "note": "The layer is taken as given here, whether or not it would form and last at a process's temperature."}, "notation": "A star marks what is bound to the surface, and an inhibitor's group is written as its formula in square brackets.", "series": [{"series": "Selective deposition: AlMe₂(OiPr) [isopropoxodimethylaluminium] on a layer of aniline on each surface", "what_changes": "the surface"}, {"series": "Selective deposition: each precursor on a layer of aniline on amorphous Al₂O₃ with 7.2 OH per nm²", "what_changes": "the precursor"}, {"series": "Selective deposition: AlMe₂(OiPr) [isopropoxodimethylaluminium] on a layer of each inhibitor on amorphous Al₂O₃ with 7.2 OH per nm²", "what_changes": "the inhibitor"}], "method": {"slab": "The slab was cut from a glass that the learned potential PET-MAD-S 1.6 quenched from the melt, and that r²SCAN+rVV10 relaxed to zero stress. Its lower part is held, and carries three split water molecules. That potential placed the water, and annealed the slab, and r²SCAN+rVV10 then chose among several forms. Learned potentials proposed the layer's packing. For this record DFT relaxed all but the 52 held atoms of the slab's 166 (Al₃₆C₃₀H₃₉N₅O₅₆), in a periodic cell of 10.36 by 10.70 Å at 90° (1.11 nm²) that is 32.5 Å high. Those atoms and that height are the full layer's.", "dft": "Plane-wave PAW DFT in our DFT code, with a cutoff of 540 eV (around which the plane waves fade out), the Γ point alone, Gaussian smearing of 0.01 eV and a dipole correction. Each gas is one molecule in a box, at the same cutoff. Structures were converged on r²SCAN+rVV10's own forces, to 0.05 eV/Å, or at worst 0.1, unless a doubt says otherwise, by our optimiser, in which a learned potential only chooses the next point. Each energy is then a single point with a search for lower electronic states, magnetic ones included. The values in HSE06-D3(BJ), optB88-vdW, rev-vdW-DF2 and ωB97M-V are such single points on r²SCAN+rVV10's structures, and not those methods' own minima or saddles. VASP 6.6.1 repeated r²SCAN+rVV10's single points, with its own PAW datasets and a cutoff of 600 eV.", "search": "The structures were proposed by the potential PET-MAD (PET-MAD-S 1.6, learned from r²SCAN without spin), with D3(BJ) added. For binding, the whole precursor was dropped on the layer from up to 30 starts, and the lowest were briefly annealed with the layer. A reaction's own start counts as bound too, unless the potential's way in to it has a hump that would hinder it. A lower start behind such a hump is noted, or listed as a reaction if it binds by over 1.8 eV. Each search's energies count from the lowest, in DFT, of a few forms of the layer alone, among them any lower one that it had itself made. These reactions were searched, unless a note says otherwise: the sort that is fastest on the clean face and up to two others, at the roomiest places that the layer leaves, and the likeliest of a few sorts of attack on the inhibitor. For each, the precursor was lowered into the layer from up to 30 starts, held with its bonds half made, and annealed. The lowest structures were climbed to saddles, or scanned along those bonds. Where the top was low, the precursor was also drawn back out by stages, to look for a higher point on its way in. DFT then converged the best path's top and its products, but didn't follow the path between them. A saddle has a negative curvature in DFT along the reacting bonds, and may have soft unstable motions besides. Where none was reached, the top is a structure that springs held, without the springs' energy, which can lie above or below the true saddle. Where the way in has a top too, the values are for the one whose free energy at 500 K is estimated to be higher, and each rate takes whichever is higher by its own method and temperature. Where DFT's top came out low enough for the way in to matter, that way was searched again, and its hump is given if DFT has it over 0.1 eV above the top. A second learned potential also annealed some of the best structures, and its structure is used where DFT found that clearly lower. A lower pose or path, or another reaction altogether, may exist.", "states": "All of these are r²SCAN+rVV10's, unless a key names another method. An atom's number is its place in the cell, and a bonded neighbour is any atom within about 1.3 times the sum of the covalent radii, which at a saddle can be a mere contact. Energies count from the surface before the step, with any arriving gas far away. A slab's gap and edges are those of the whole thin slab at its k-points, surface states and underside included, so they aren't the material's own. The dipole is the whole cell's, and is positive where its positive end is on top. The room above a site is the mean distance to the inhibitors' nearest heavy atom from points 1.5, 3 and 4.5 Å above it, each counted up to 6 Å. Positions are those of the precursor and the atoms that hold it, with the vacuum along +z.", "rates": "Rates are by transition-state theory, from each named method's energies on r²SCAN+rVV10's structures, with a value for each temperature. The spread is the range of the methods' logarithms. rev-vdW-DF2 and optB88-vdW are close kin, so their agreement shows little. Gases are ideal, with their translation, rigid rotation, symmetry number and spin. Calculated vibrations are r²SCAN+rVV10's harmonic ones, of the whole molecule and of the surface's light atoms that it engages. A small imaginary one counts as real, and any under 50 cm⁻¹ is raised to that. Estimated vibrations come from a rule of ours, which turns a gas's rigid motions into soft vibrations and is fitted to calculated ones, so their prefactors are only typical ones. On 919 calculated states, most of them outside that fit, it misses the free energy's thermal part by 12% on average (about 13-fold in a rate at 280 °C), and by far more with bulky ligands, so it's shifted to match a like calculated state where there is one. For a bulky precursor that is bonded or reacting on an insulator's layer, that shift instead comes from fits of ours to how tightly its structure is held, made on about 4,000 calculated states. With each face left out in turn, they miss those states' thermal part by 5% on average (about threefold in a rate at 250 °C). They're less sure in the most crowded states, and at a top that is no saddle. Every site is taken to cover 0.2 nm², to match the calculated one, to ignore its neighbours and to trap each molecule that strikes it while it's empty. Desorption follows from that by detailed balance. “At once” marks a constant over kT/h, about 10¹³ s⁻¹, where this theory fails and no spread is given. A reaction's rate is how fast an unreacted site is converted for good, if that were its only reaction. A product can fall back until its by-product leaves, or until a further step uses it up, which is assumed to take a second. Only the time that a site spends unreacted is counted, so a rate can exceed that step's. The rate includes the wait for a molecule, so it can't exceed the collisions, and methods that all reach that limit may still differ on the barrier. Tunnelling, other conformers and a weakly bound molecule's free gliding are left out, so the spread isn't the whole error. These are single steps on an ideal face, and not rates of growth."}, "known_errors": ["This method's transition states missed our check against measurements: r²SCAN+rVV10 put 18 of 19, mostly of small molecules on silicon and metals, lower against the gas than experiments do, and was off by 0.38 eV on average (76% of their mean size, or 3.7 decades in a rate at 250 °C), and rev-vdW-DF2 by 0.30 eV (59%). A second check judged r²SCAN+rVV10's mean errors by pass marks that we fixed beforehand. Its measurements are mostly of small molecules, and its desorptions mostly of weakly bound ones, near 200 K. The 55 free-energy barriers to desorption from metals were 22% off, mostly too high, which passes, but is no better than guessing one value for all (rev-vdW-DF2 was 30% off, mostly too low, and misses). Without Au and Ag r²SCAN+rVV10's error is 32%, which would miss. The 31 on bare oxides and graphite were 18% off, which passes (rev-vdW-DF2 was 29% off, and misses). The 20 prefactors of desorption were 1.5 decades off, mostly too high, which only just passes, but is no better than guessing one value for all. The 16 free-energy barriers to a first reaction on metals were 26% off, mostly too low, which misses (rev-vdW-DF2 was 26% off, mostly too low, and misses). The 14 free-energy barriers to a layer's decomposition on metals were 51% off, mostly too high, which misses, and is no better than guessing one value for all (rev-vdW-DF2 was 50% off, and misses). The worst was four times too high, in a perfect layer that left its fragments no free site, and 3 more layers gave no value. The 10 chances that a precursor reacts at a collision were 4.2 decades off, too high in 8, which misses, and is no better than guessing one value for all (rev-vdW-DF2 was 4.0 decades off, too high in 8, and misses). About half of those references are our estimates from the dose that saturates a face, whereas the calculation is for its best site. The 12 chances that H₂ or CH₄ reacts at a collision with a metal were 1.6 decades off, too high in 12, which passes (rev-vdW-DF2 was 1.0 decades off, too high in 10, and passes). The 43 full layers' densities were 27% off, which misses. On metals the outcome was right for 42 of 43 molecules that react on heating, and 18 of 27 that leave whole, which misses. Another 5 of its slowest cases hadn't ended. No rate was checked for a precursor of Mo, Ru or Hf, on a native oxide, or for any precursor on a layer.", "The layer is one packing in a small periodic cell, on an ideal slab, and a missing molecule repeats in every cell. A real layer has a range of gaps, and boundaries and dirt, and can spread aside to make room. A co-reactant can also change it, as by hydrolysing a silane's remaining ligands. So these numbers don't say whether a real film grows. No barrier in a layer has been checked against a measurement.", "Forty cases on layers were searched again, from another seed and with twice the effort. In r²SCAN+rVV10, 76 bound states moved by 0.06 eV on average (5% of the binding), and three were lower by 0.2 to 0.9 eV. 126 reactions' tops moved by 0.15 eV (13% of their mean distance from the gas's level): 12 were lower by 0.2 to 1.3 eV, and 14 higher by 0.2 to 1.0. So the fastest rate at 250 °C moved over a hundredfold on 17 of 75 faces. Both searches share their potentials and their rules for sites, and can miss the same path.", "Outside the rates, energies are electronic ones, extrapolated to no smearing, with no zero-point, thermal or entropy terms and no spin–orbit coupling. They hold for this slab and coverage, and the slab's size wasn't varied for this case.", "These are calculated steps on ideal slabs, and no forecast of whether or where a film grows, even where the methods agree. A rule that we built on such steps called 22 of 50 published cases of selective deposition rightly (44%), where always saying “no selectivity” gets 25.", "The Al₂O₃ slab isn't in its lowest form. The values here count from the slab as it was prepared, unless they say otherwise."], "doubts": ["This is one patch of 1.1 nm² of one glass, whose sites differ from each other and from other patches'."], "on_the_full_layer": {"the_layer_alone": {"room_above_the_roomiest_site_Å": 2.6, "gap_eV": {"r²SCAN+rVV10": 2.14, "HSE06-D3(BJ)": 2.75}, "band_edges_from_the_vacuum_eV": {"r²SCAN+rVV10": {"highest_filled": -4.69, "lowest_empty": -2.55}, "HSE06-D3(BJ)": {"highest_filled": -5.05, "lowest_empty": -2.3}}, "dipole_e_Å": -0.52}, "binding": {"value": {"quantity": "adsorption energy of the whole precursor, which is negative where it binds", "eV": {"r²SCAN+rVV10": -0.53, "HSE06-D3(BJ)": -0.56, "optB88-vdW": -0.69, "rev-vdW-DF2": -0.46, "ωB97M-V": -0.61, "r²SCAN+rVV10 in VASP": -0.54}, "agreement": "The slab's 5 methods with dispersion agree on the sign, and span 0.23 eV, or 43% of r²SCAN+rVV10's value."}, "held_by": "no bond or hydrogen bond, going by distances", "shortest_distances_Å": {"its Al to an inhibitor's H": 2.89}, "height_of_its_Al_above_the_undisturbed_layer's_highest_heavy_atom_Å": 2.4, "bader_charge_of_the_bound_molecule_e": 0.0}, "reactions": [{"sort": "exchange of its OiPr with the face's O–H", "equation": "O–H* + AlMe₂(OiPr) → O–AlMe₂* + iPrOH"}, {"sort": "exchange of its Me with the face's O–H", "equation": "O–H* + AlMe₂(OiPr) → O–AlMe(OiPr)* + CH₄", "outcome": "DFT converged a saddle, which in the learned potential leads from the whole precursor to the products. On the way in between the inhibitors, the potential found no hump that lay above both its own top of the reaction and a level 1.1 eV under the gas.", "values": [{"quantity": "energy of the saddle, from the layer and the gas apart", "eV": {"r²SCAN+rVV10": 0.66, "HSE06-D3(BJ)": 0.74, "optB88-vdW": 0.7, "rev-vdW-DF2": 0.98, "ωB97M-V": 0.53, "r²SCAN+rVV10 in VASP": 0.63}, "agreement": "The slab's 5 methods with dispersion agree on the sign, and span 0.45 eV, or 68% of r²SCAN+rVV10's value."}, {"quantity": "barrier, from the bound precursor to the saddle", "eV": {"r²SCAN+rVV10": 1.2, "HSE06-D3(BJ)": 1.3, "optB88-vdW": 1.4, "rev-vdW-DF2": 1.45, "ωB97M-V": 1.14, "r²SCAN+rVV10 in VASP": 1.17}, "agreement": "The slab's 5 methods with dispersion span 0.31 eV, or 26% of r²SCAN+rVV10's value."}, {"quantity": "that top less the same reaction's on the clean face, each from its own reactants apart, in its own cell and at its own best site, which needn't be the same one", "eV": {"r²SCAN+rVV10": 2.56, "HSE06-D3(BJ)": 2.63, "optB88-vdW": 2.52, "rev-vdW-DF2": 2.58, "ωB97M-V": 2.26}, "agreement": "The slab's 5 methods with dispersion agree on the sign, and span 0.37 eV, or 14% of r²SCAN+rVV10's value."}, {"quantity": "reaction energy with its last product in the gas, from the layer and the gas apart", "eV": {"r²SCAN+rVV10": -1.25, "HSE06-D3(BJ)": -1.18, "optB88-vdW": -1.2, "rev-vdW-DF2": -0.9, "ωB97M-V": -1.53, "r²SCAN+rVV10 in VASP": -1.28}, "agreement": "The slab's 5 methods with dispersion agree on the sign, and span 0.63 eV, or 50% of r²SCAN+rVV10's value."}], "states": [{"state": "the reaction's top", "energy_eV": 0.66, "lengths_Å": {"H101–C172": 1.41, "Al167–O84": 2.96, "O84–H101": 1.21, "Al167–C172": 2.04}, "height_of_its_Al_above_the_undisturbed_layer's_highest_heavy_atom_Å": -3.0, "other_changes_among_the_surface's_own_bonds": "O78–H100 formed, and O73–Al82 parted", "bonded_neighbours_Å": {"O84": "H101 1.21, Al82 1.80, Al72 1.80", "H101": "O84 1.21", "Al167": "O179 1.71, C168 1.95, C172 2.04, N154 1.97", "C172": "H175 1.09, H173 1.09, H174 1.10, Al167 2.04"}, "bader_charges_e": {"O84": -1.57, "H101": 0.48, "Al167": 2.48, "C172": -0.68}, "gap_eV": {"r²SCAN+rVV10": 2.16, "HSE06-D3(BJ)": 2.77}, "dipole_e_Å": -0.32}, {"state": "the surface without what leaves", "energy_eV": -1.25, "lengths_Å": {"Al167–O84": 1.84}, "height_of_its_Al_above_the_undisturbed_layer's_highest_heavy_atom_Å": -3.9, "other_changes_among_the_surface's_own_bonds": "O78–H100 formed, and O69–H100 parted", "bonded_neighbours_Å": {"O84": "Al82 1.80, Al167 1.84, Al72 1.86", "Al167": "O179 1.70, O84 1.84, N154 1.93, C168 1.94"}, "bader_charges_e": {"O84": -1.73, "Al167": 2.5}, "gap_eV": {"r²SCAN+rVV10": 2.17, "HSE06-D3(BJ)": 2.79}, "dipole_e_Å": -0.33}], "positions_Å": {"the reaction's top": "Al72 2.86 8.29 15.05; Al82 5.10 10.79 14.21; O84 3.93 9.74 15.07; H101 4.15 10.05 16.22; N154 2.69 8.41 17.11; Al167 2.82 10.26 17.77; C168 1.82 11.42 16.57; H169 0.76 11.53 16.77; H170 1.96 11.09 15.54; H171 2.24 12.43 16.65; C172 4.79 10.61 17.35; H173 5.59 9.89 17.47; H174 4.70 11.09 18.33; H175 5.12 11.44 16.73; C176 4.49 10.19 20.93; C177 3.18 10.91 20.61; C178 2.25 10.78 21.81; O179 2.55 10.39 19.46; H180 4.99 10.68 21.76; H181 5.18 10.19 20.09; H182 4.29 9.16 21.20; H183 3.38 11.97 20.45; H184 2.72 11.23 22.69; H185 1.31 11.29 21.62; H186 2.06 9.73 22.02"}, "notes_on_the_results": {"doubts": ["In the learned potential its products didn't keep the equation's bonds while they lay together on the surface, so only their energy apart is given."]}}, {"sort": "an attack at the N that anchors the inhibitor, with a ligand going to the face's Al", "equation": "[C₆H₆N]* + AlMe₂(OiPr) → Me* + [C₆H₆N]AlMe(OiPr)", "outcome": "DFT converged a saddle.", "doubts": ["Its way in between the inhibitors wasn't followed all the way from the gas, and may have a higher point.", "Some of these results are doubtful; see the notes after them."], "values": [{"quantity": "energy of the saddle, from the layer and the gas apart", "eV": {"r²SCAN+rVV10": 2.22, "HSE06-D3(BJ)": 2.25, "optB88-vdW": 2.27, "rev-vdW-DF2": 2.52, "ωB97M-V": 2.0, "r²SCAN+rVV10 in VASP": 2.19}, "agreement": "The slab's 5 methods with dispersion agree on the sign, and span 0.52 eV, or 23% of r²SCAN+rVV10's value."}, {"quantity": "barrier, from the bound precursor to the saddle", "eV": {"r²SCAN+rVV10": 2.75, "HSE06-D3(BJ)": 2.8, "optB88-vdW": 2.97, "rev-vdW-DF2": 2.99, "ωB97M-V": 2.61, "r²SCAN+rVV10 in VASP": 2.73}, "agreement": "The slab's 5 methods with dispersion span 0.38 eV, or 14% of r²SCAN+rVV10's value."}, {"quantity": "reaction energy with all the products on the surface, from the layer and the gas apart", "eV": {"r²SCAN+rVV10": -0.23, "HSE06-D3(BJ)": -0.28, "optB88-vdW": -0.36, "rev-vdW-DF2": -0.19, "ωB97M-V": -0.21, "r²SCAN+rVV10 in VASP": -0.23}, "agreement": "The slab's 5 methods with dispersion agree on the sign, and span 0.17 eV, or 74% of r²SCAN+rVV10's value."}, {"quantity": "reaction energy with its last product in the gas, from the layer and the gas apart", "eV": {"r²SCAN+rVV10": 0.58, "HSE06-D3(BJ)": 0.62, "optB88-vdW": 0.69, "rev-vdW-DF2": 0.54, "ωB97M-V": 0.69, "r²SCAN+rVV10 in VASP": 0.6}, "agreement": "The slab's 5 methods with dispersion agree on the sign, and span 0.15 eV, or 26% of r²SCAN+rVV10's value."}], "states": [{"state": "the reaction's top", "energy_eV": 2.22, "lengths_Å": {"Al167–N115": 1.99, "C168–Al83": 2.45, "Al167–C168": 2.08, "N115–Al83": 2.09}, "height_of_its_Al_above_the_undisturbed_layer's_highest_heavy_atom_Å": -1.8, "bonded_neighbours_Å": {"Al83": "O76 1.87, O86 1.87, N128 1.93, N115 2.09, C168 2.45", "N115": "H122 1.02, C116 1.46, Al167 1.99, Al83 2.09", "Al167": "O179 1.73, C172 1.96, C168 2.08, N115 1.99", "C168": "H170 1.09, H171 1.10, H169 1.10, Al167 2.08, Al83 2.45"}, "bader_charges_e": {"Al83": 2.54, "N115": -1.54, "Al167": 2.47, "C168": -0.78}, "gap_eV": {"r²SCAN+rVV10": 2.01, "HSE06-D3(BJ)": 2.61}, "dipole_e_Å": -0.57}, {"state": "the products on the surface", "energy_eV": -0.23, "lengths_Å": {"Al167–N115": 1.79, "C168–Al83": 1.95, "Al167–C168": 4.56, "N115–Al83": 6.08}, "height_of_its_Al_above_the_undisturbed_layer's_highest_heavy_atom_Å": 1.1, "bonded_neighbours_Å": {"Al83": "O76 1.78, O86 1.84, N128 1.94, C168 1.95", "N115": "H122 1.01, C116 1.39, Al167 1.79", "Al167": "O179 1.69, N115 1.79, C172 1.93", "C168": "H170 1.09, H169 1.09, H171 1.10, Al83 1.95"}, "bader_charges_e": {"Al83": 2.5, "N115": -1.56, "Al167": 2.44, "C168": -0.74}, "gap_eV": {"r²SCAN+rVV10": 2.05, "HSE06-D3(BJ)": 2.65}, "dipole_e_Å": -0.74}, {"state": "the surface without what leaves", "energy_eV": 0.58, "lengths_Å": {"C168–Al83": 1.95}, "bonded_neighbours_Å": {"Al83": "O76 1.78, O86 1.84, N128 1.94, C168 1.95", "C168": "H169 1.09, H171 1.09, H170 1.10, Al83 1.95"}, "bader_charges_e": {"Al83": 2.5, "C168": -0.73}, "gap_eV": {"r²SCAN+rVV10": 2.02, "HSE06-D3(BJ)": 2.62}, "dipole_e_Å": -0.53}], "notes_on_the_results": {"doubts": ["Its saddle wasn't followed down to the reactants and the products."]}}], "not_searched": ["The clean face's reaction AlMe₂(OiPr) → AlC₅H₁₃O(H)*, with what it took from the face in brackets wasn't searched here."], "rates": {"celsius": [150, 250, 350], "gas_pressure_Pa": 10, "log10_collisions_with_a_site_per_second": [4.4, 4.3, 4.3], "the_whole_molecule": {"vibrations": "estimated", "entropy_of_adsorption_J_per_mol_K_at_250_C_and_1_bar": -181, "desorption": {"log10_rate_constant_per_second": {"r²SCAN+rVV10": [12.6, "at once", "at once"], "rev-vdW-DF2": ["at once", "at once", "at once"], "optB88-vdW": [10.6, 12.0, 12.9], "HSE06-D3(BJ)": [12.2, "at once", "at once"], "ωB97M-V": [11.7, 12.8, "at once"]}}, "log10_share_of_sites_taken_if_it_did_not_react": {"r²SCAN+rVV10": [-8.2, -9.2, -9.9], "rev-vdW-DF2": [-9.0, -9.9, -10.5], "optB88-vdW": [-6.3, -7.7, -8.6], "HSE06-D3(BJ)": [-7.9, -9.0, -9.7], "ωB97M-V": [-7.3, -8.5, -9.3], "spread": [2.7, 2.2, 1.9]}}, "reactions": [{"equation": "O–H* + AlMe₂(OiPr) → O–AlMe₂* + iPrOH"}, {"equation": "O–H* + AlMe₂(OiPr) → O–AlMe(OiPr)* + CH₄", "vibrations": "calculated and estimated", "over_its_transition_state_from_the_bound_molecule": {"log10_prefactor_per_second_at_250_C": 8.4, "arrhenius_activation_energy_eV_at_250_C": {"r²SCAN+rVV10": 1.13, "rev-vdW-DF2": 1.38, "optB88-vdW": 1.33, "HSE06-D3(BJ)": 1.23, "ωB97M-V": 1.07}, "log10_rate_constant_per_second": {"r²SCAN+rVV10": [-5.1, -2.5, -0.8], "rev-vdW-DF2": [-8.0, -4.9, -2.8], "optB88-vdW": [-7.5, -4.5, -2.4], "HSE06-D3(BJ)": [-6.3, -3.5, -1.6], "ωB97M-V": [-4.4, -2.0, -0.3], "spread": [3.6, 2.9, 2.5]}}, "log10_chance_that_a_colliding_molecule_reacts_before_it_leaves": {"r²SCAN+rVV10": [-17.7, -16.1, -14.9], "rev-vdW-DF2": [-21.4, -19.1, -17.5], "optB88-vdW": [-18.1, -16.4, -15.3], "HSE06-D3(BJ)": [-18.6, -16.8, -15.6], "ωB97M-V": [-16.0, -14.8, -13.9], "spread": [5.4, 4.3, 3.6]}, "log10_rate_per_site_per_second_if_it_were_the_only_reaction": {"r²SCAN+rVV10": [-13.3, -11.7, -10.6], "rev-vdW-DF2": [-17.1, -14.8, -13.2], "optB88-vdW": [-13.7, -12.1, -11.0], "HSE06-D3(BJ)": [-14.2, -12.5, -11.3], "ωB97M-V": [-11.7, -10.4, -9.6], "spread": [5.4, 4.4, 3.6]}}, {"equation": "[C₆H₆N]* + AlMe₂(OiPr) → Me* + [C₆H₆N]AlMe(OiPr), where the inhibitor's group is in square brackets", "vibrations": "estimated", "over_its_transition_state_from_the_bound_molecule": {"log10_prefactor_per_second_at_250_C": 7.5, "log10_rate_constant_per_second": {"r²SCAN+rVV10": [-25.4, -19.1, -14.8], "rev-vdW-DF2": [-28.2, -21.4, -16.7], "optB88-vdW": [-28.0, -21.2, -16.6], "HSE06-D3(BJ)": [-26.0, -19.6, -15.3], "ωB97M-V": [-23.7, -17.7, -13.7], "spread": [4.5, 3.7, 3.0]}}, "log10_rate_per_site_per_second_if_it_were_the_only_reaction": {"r²SCAN+rVV10": [-33.6, -28.3, -24.7], "rev-vdW-DF2": [-37.2, -31.3, -27.2], "optB88-vdW": [-34.2, -28.8, -25.2], "HSE06-D3(BJ)": [-33.9, -28.6, -24.9], "ωB97M-V": [-30.9, -26.2, -22.9], "spread": [6.3, 5.1, 4.3]}}]}}, "on_the_layer_with_one_molecule_missing": {"the_layer_alone": {"room_above_the_roomiest_site_Å": 3.0, "gap_eV": {"r²SCAN+rVV10": 2.18, "HSE06-D3(BJ)": 2.79}, "band_edges_from_the_vacuum_eV": {"r²SCAN+rVV10": {"highest_filled": -4.77, "lowest_empty": -2.59}, "HSE06-D3(BJ)": {"highest_filled": -5.15, "lowest_empty": -2.36}}, "dipole_e_Å": -0.55}, "binding": {"value": {"quantity": "adsorption energy of the whole precursor, which is negative where it binds", "eV": {"r²SCAN+rVV10": -1.04, "HSE06-D3(BJ)": -1.06, "optB88-vdW": -1.13, "rev-vdW-DF2": -0.82, "ωB97M-V": -1.18, "r²SCAN+rVV10 in VASP": -1.07}, "agreement": "The slab's 5 methods with dispersion agree on the sign, and span 0.36 eV, or 35% of r²SCAN+rVV10's value."}, "held_by": "bonding of its Al to an inhibitor's N", "shortest_distances_Å": {"its Al to an inhibitor's N": 2.05}, "height_of_its_Al_above_the_undisturbed_layer's_highest_heavy_atom_Å": -2.0, "bader_charge_of_the_bound_molecule_e": 0.0}, "reactions": [{"sort": "exchange of its OiPr with the face's O–H", "equation": "O–H* + AlMe₂(OiPr) → O–AlMe₂* + iPrOH"}, {"sort": "exchange of its Me with the face's O–H", "equation": "O–H* + AlMe₂(OiPr) → O–AlMe(OiPr)* + CH₄"}, {"sort": "an attack at the inhibitor's own N–H", "equation": "[C₆H₅N]H* + AlMe₂(OiPr) → [C₆H₅N]AlMe(OiPr)* + CH₄"}], "not_searched": ["The clean face's reaction AlMe₂(OiPr) → AlC₅H₁₃O(H)*, with what it took from the face in brackets wasn't searched here."], "rates": {"celsius": [150, 250, 350], "gas_pressure_Pa": 10, "log10_collisions_with_a_site_per_second": [4.4, 4.3, 4.3], "the_whole_molecule": {"vibrations": "estimated", "entropy_of_adsorption_J_per_mol_K_at_250_C_and_1_bar": -240, "desorption": {"log10_prefactor_per_second_at_250_C": 20.7, "arrhenius_activation_energy_eV_at_250_C": {"r²SCAN+rVV10": 0.92, "optB88-vdW": 1.01, "HSE06-D3(BJ)": 0.94, "ωB97M-V": 1.07}, "log10_rate_constant_per_second": {"r²SCAN+rVV10": [9.7, 11.8, "at once"], "rev-vdW-DF2": [12.3, "at once", "at once"], "optB88-vdW": [8.6, 10.9, 12.4], "HSE06-D3(BJ)": [9.4, 11.6, 13.0], "ωB97M-V": [7.9, 10.4, 12.0], "spread": [4.4, null, null]}}, "log10_share_of_sites_taken_if_it_did_not_react": {"r²SCAN+rVV10": [-5.3, -7.5, -8.9], "rev-vdW-DF2": [-7.9, -9.6, -10.7], "optB88-vdW": [-4.2, -6.6, -8.2], "HSE06-D3(BJ)": [-5.1, -7.3, -8.7], "ωB97M-V": [-3.6, -6.1, -7.7], "spread": [4.3, 3.5, 3.0]}}, "reactions": [{"equation": "O–H* + AlMe₂(OiPr) → O–AlMe₂* + iPrOH"}, {"equation": "O–H* + AlMe₂(OiPr) → O–AlMe(OiPr)* + CH₄"}, {"equation": "[C₆H₅N]H* + AlMe₂(OiPr) → [C₆H₅N]AlMe(OiPr)* + CH₄, where the inhibitor's group is in square brackets", "vibrations": "estimated", "over_its_transition_state_from_the_bound_molecule": {"log10_prefactor_per_second_at_250_C": 12.7, "log10_rate_constant_per_second": {"r²SCAN+rVV10": [2.4, 4.4, 5.7], "rev-vdW-DF2": [3.0, 4.9, 6.1], "optB88-vdW": [2.4, 4.4, 5.7], "HSE06-D3(BJ)": [1.8, 3.9, 5.3], "ωB97M-V": [0.1, 2.5, 4.2], "spread": [2.9, 2.4, 1.9]}}, "log10_rate_per_site_per_second_if_it_were_the_only_reaction": {"r²SCAN+rVV10": [-2.9, -3.1, -3.2], "rev-vdW-DF2": [-4.9, -4.7, -4.6], "optB88-vdW": [-1.8, -2.2, -2.4], "HSE06-D3(BJ)": [-3.3, -3.4, -3.5], "ωB97M-V": [-3.5, -3.6, -3.6], "spread": [3.1, 2.5, 2.2]}}]}}, "run_times": ["annealing of the layer with the learned potential PET-MAD and D3(BJ), 2 runs (155 to 166 atoms): 457 to 571 s each on 16 vCPUs (AMD EPYC).", "search for the precursor's poses on the layer with the learned potential PET-MAD and D3(BJ), 2 runs (175 to 186 atoms): 1,271 to 1,445 s each on 16 vCPUs (AMD EPYC).", "search for the precursor's reaction in the layer with the learned potential PET-MAD and D3(BJ), 6 runs (175 to 186 atoms): 3,928 to 6,983 s each on 16 vCPUs (AMD EPYC).", "r²SCAN+rVV10 relaxation of a molecule in our DFT code, with the learned potential PET-MAD choosing the steps, 3 runs (5 to 20 atoms): 23 to 69 s each on 8 vCPUs (AMD EPYC, Intel Xeon).", "r²SCAN+rVV10 single point of a molecule in our DFT code, with a search for lower electronic states, 3 runs (5 to 20 atoms): 23 to 40 s each on 8 vCPUs (AMD EPYC).", "r²SCAN+rVV10 relaxation in our DFT code, with the learned potential PET-MAD choosing the steps, 19 runs (155 to 186 atoms): 28 to 220 s each on 16 vCPUs (AMD EPYC, Intel Xeon).", "anneals by molecular dynamics, and relaxations with a learned potential, and not DFT, 8 runs (175 to 186 atoms): 112 to 233 s each on one shared H100.", "r²SCAN+rVV10 single point in our DFT code, with a search for lower electronic states, 22 runs (155 to 186 atoms): 76 to 361 s each on 16 vCPUs (AMD EPYC, Intel Xeon).", "r²SCAN+rVV10 search for a saddle in our DFT code, with the learned potential PET-MAD choosing the steps, 7 runs (175 to 186 atoms): 140 to 483 s each on 16 vCPUs (AMD EPYC, Intel Xeon).", "r²SCAN+rVV10 relaxation of a molecule in our DFT code, with the learned potential PET-MAD choosing the steps (29 atoms): 93 s on 16 vCPUs (Intel Xeon).", "r²SCAN+rVV10 single point of a molecule in our DFT code, with a search for lower electronic states (29 atoms): 55 s on 16 vCPUs (AMD EPYC).", "rev-vdW-DF2 single point in our DFT code, with a search for lower electronic states, 3 runs (155 to 175 atoms): 64 to 114 s each on 16 vCPUs (AMD EPYC, Intel Xeon).", "optB88-vdW single point in our DFT code, with a search for lower electronic states, 3 runs (155 to 175 atoms): 75 to 139 s each on 16 vCPUs (AMD EPYC, Intel Xeon).", "HSE06-D3(BJ) single point in our DFT code, with a search for lower electronic states, 2 runs (155 to 166 atoms): 16 to 18 s each on one H200.", "ωB97M-V single point in our DFT code, with a search for lower electronic states, 2 runs (155 to 166 atoms): 25 to 27 s each on one H200.", "rev-vdW-DF2 single point of a molecule in our DFT code, with a search for lower electronic states, 3 runs (5 to 20 atoms): 16 to 150 s each on 8 vCPUs (AMD EPYC, Intel Xeon).", "optB88-vdW single point of a molecule in our DFT code, with a search for lower electronic states, 3 runs (5 to 20 atoms): 17 to 40 s each on 8 vCPUs (AMD EPYC).", "HSE06-D3(BJ) single point of a molecule in our DFT code, with a search for lower electronic states (20 atoms): 12 s on one H100.", "ωB97M-V single point of a molecule in our DFT code, with a search for lower electronic states (20 atoms): 17 s on one H100.", "HSE06-D3(BJ) single point of a molecule in our DFT code, with a search for lower electronic states, 2 runs (5 to 12 atoms): 14 to 29 s each on 8 vCPUs (AMD EPYC).", "ωB97M-V single point of a molecule in our DFT code, with a search for lower electronic states, 2 runs (5 to 12 atoms): 60 to 65 s each on 8 vCPUs (AMD EPYC).", "rev-vdW-DF2 single point of a molecule in our DFT code, with a search for lower electronic states (29 atoms): 24 s on 16 vCPUs (AMD EPYC).", "optB88-vdW single point of a molecule in our DFT code, with a search for lower electronic states (29 atoms): 33 s on 16 vCPUs (AMD EPYC).", "HSE06-D3(BJ) single point of a molecule in our DFT code, with a search for lower electronic states (29 atoms): 50 s on 16 vCPUs (AMD EPYC).", "ωB97M-V single point of a molecule in our DFT code, with a search for lower electronic states (29 atoms): 180 s on 16 vCPUs (Intel Xeon).", "rev-vdW-DF2 single points on 9 structures in our DFT code, with a search for lower electronic states (186 atoms): 462 s on 16 vCPUs (AMD EPYC).", "optB88-vdW single points on 9 structures in our DFT code, with a search for lower electronic states (186 atoms): 361 s on 16 vCPUs (AMD EPYC).", "HSE06-D3(BJ) single points on 9 structures in our DFT code, with a search for lower electronic states (186 atoms): 3,478 s on 16 vCPUs (Intel Xeon).", "ωB97M-V single points on 9 structures in our DFT code, with a search for lower electronic states (186 atoms): 7,467 s on 16 vCPUs (Intel Xeon).", "r²SCAN+rVV10 force constants by finite differences in our DFT code, 9 runs (155 to 186 atoms): 455 to 1,369 s each on 16 vCPUs (AMD EPYC, Intel Xeon).", "r²SCAN+rVV10 force constants by finite differences in our DFT code (20 atoms): 1,429 s on 8 vCPUs (Intel Xeon).", "rev-vdW-DF2 single points on 10 structures in our DFT code, with a search for lower electronic states (175 atoms): 569 s on 16 vCPUs (AMD EPYC).", "optB88-vdW single points on 10 structures in our DFT code, with a search for lower electronic states (175 atoms): 1,535 s on 16 vCPUs (Intel Xeon).", "HSE06-D3(BJ) single points on 10 structures in our DFT code, with a search for lower electronic states (175 atoms): 1,857 s on 16 vCPUs (AMD EPYC).", "ωB97M-V single points on 10 structures in our DFT code, with a search for lower electronic states (175 atoms): 17,801 s on 16 vCPUs (Intel Xeon).", "search for the precursor's way in between the inhibitors with the learned potential PET-MAD and D3(BJ) (175 atoms): 1,723 s on 16 vCPUs (AMD EPYC).", "r²SCAN+rVV10 held relaxation in our DFT code, with the learned potential PET-MAD choosing the steps (175 atoms): 257 s on 16 vCPUs (Intel Xeon).", "HSE06-D3(BJ) single point in our DFT code, with a search for lower electronic states (175 atoms): 636 s on 16 vCPUs (Intel Xeon).", "ωB97M-V single point in our DFT code, with a search for lower electronic states (175 atoms): 2,191 s on 16 vCPUs (Intel Xeon)."]}